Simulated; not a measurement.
{"formula": "Li2LaIO6", "space_group": "R-3", "property": "effective masses", "method": {"name": "r²SCAN without spin–orbit coupling or phonons, as the bare bands' conductivity masses, averaged over each edge's carriers at 300 K", "program": "The DFT code and BoltzTraP2 26.3.1", "known_error": "We have no test on bands as narrow as its holes', whose masses depend strongly on the functional, and whose real carriers often hop as small polarons, while in our tests the electrons' masses of 12 semiconductors were 8% off HSE06's."}, "notes": ["A carrier's mass is the harmonic mean over directions.", "The distance to the next band is the least at one k-point, among the states within 0.1 eV of the edge.", "Coordinates of k are in the reciprocal axes of the conventional cell.", "The remaining notes are on the crystal's structure and ground state.", "The gap in r²SCAN is typically 20 to 30% too narrow, by our tests."], "values": {"electron_mass_mₑ": 1.4, "electron_masses_by_direction_mₑ": {"in the ab plane": 1.8, "along c": 0.93}, "electron_density_of_states_mass_mₑ": 3.2, "effective_density_of_conduction_states_at_300_K_per_cm3": 1.5e+20, "conduction_bottom_at": "zone-boundary point k = (0, 0.5, 1)", "distance_to_the_next_conduction_band_eV": 1.7, "hole_mass_mₑ": 3.3, "hole_masses_by_direction_mₑ": {"in the ab plane": 5.0, "along c": 2.0}, "hole_density_of_states_mass_mₑ": 13, "effective_density_of_valence_states_at_300_K_per_cm3": 1.2e+21, "valence_top_at": "near k = (0.37, 0.09, 0.54)", "distance_to_the_next_valence_band_eV": 0.0}, "structure": {"cell": {"a": 5.167, "c": 16.291}, "sites": [["Li", "6c", 0, 0, 0.1924], ["La", "3a", 0, 0, 0], ["I", "3b", 0, 0, 0.5], ["O", "18f", 0.0093, 0.3035, 0.5657]], "relaxed_in": "r²SCAN", "starting_structure": "a calculated one from the Alexandria database"}, "ground_state": {"method": "r²SCAN", "program": "dft", "energy_above_hull_meV_per_atom": 0, "magnetic_order": "none"}, "run_times": {"this_property": ["r²SCAN single point with band energies, 2 runs (10 atoms, 81 k-points): 4 s (bands at 1 k-point) and 9 s (bands at 78 k-points) on 4 vCPUs (Intel Xeon).", "r²SCAN single point with band energies, 4 runs (10 atoms, 81 k-points): from 5 s (bands at 290 k-points) to 7 s (bands at 320 k-points) on 16 vCPUs (AMD EPYC), summing to 22 s.", "BoltzTraP2, band interpolation and Boltzmann transport (10 atoms, 4 bands, 594 irreducible k-points): 12 s on 4 vCPUs (Intel Xeon).", "Together these used 7.5 vCPU-minutes."]}}